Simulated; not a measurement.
{"formula": "Yb2Fe12P7", "space_group": "P-6", "property": "magnetic ground state among collinear orders", "method": {"name": "r²SCAN", "program": "dft", "known_error": "On metals of V to Ni other than oxides and halides in our tests, it told rightly whether a magnet has a net moment or is an antiferromagnet in 82 of 96, made strong magnets' net moments 14% too large on average, and gave moments to 13 of 22 that have no magnetic order. Its competing phases and elements may have used any of our builds. Put on one zero, their energies agreed within 0.13 meV per atom in nine of ten, but about one magnetic run in fifty ended in another state."}, "notes": ["The moments are spins alone, and a site's is that within a sphere whose radius is about 0.4 of its atom's shortest bond.", "A label such as Fe1 counts that element's sites, in the structure's order.", "The values with spin–orbit coupling rest on a further run, with no atom moved and the spins started along c. All the others leave it out.", "r²SCAN binds trivalent Yb too weakly, by about 0.6 eV for each Yb atom beyond its usual error, and divalent YbCl₂ by 0.4, in our tests against measurement. r²SCAN puts the magnetic metals Cr, Fe and Co too low in energy beside many of their compounds, so one that has been made can seem unstable, most of all where that element is among its competing phases.", "Plain r²SCAN's moments in the antiferromagnetic metals that we tested were about right where the measured ones are large, but 1 to 2 μB too high where those are about 2 μB or less. Plain r²SCAN also gives moments, small or large, to many metals that have no magnetic order.", "r²SCAN puts ytterbium's filled 4f states too high, which often closes a gap."], "caution": "Some of these results are doubtful; see the notes after them.", "values": {"magnetic_order": "antiferromagnetic", "kind_of_order_is_decided_in_this_method": false, "net_moment_μB_per_formula_unit": 0.0, "site_moments_μB": {"Fe1": [2.52, -2.52, 2.47, -2.47, 2.44, -2.44], "Fe2": [2.39, -2.39, 2.26, -2.26], "Fe3": [2.42, -2.42, 2.29, -2.29], "Fe4": [2.88, -2.88, 2.85, -2.85], "P3": [0.04, -0.04]}, "with_spin_orbit": {"sizes_of_spin_moments_μB": {"Fe": {"from": 2.24, "to": 2.88}}}, "without_it_on_the_same_k_points": {"sizes_of_spin_moments_μB": {"Fe": {"from": 2.25, "to": 2.88}}}, "list_of_orders": [{"order": "the ground state's order (spins opposed in none of the Fe1–Fe2 pairs at 2.51 Å, none of the Fe2–Fe3 pairs at 2.61 Å, none of the Fe1–Fe3 pairs at 2.64 Å, none of the Fe2–Fe4 pairs at 2.68 Å and 2/3 at 2.73 Å)", "energy_meV_per_magnetic_atom": -53}, {"order": "spins opposed in none of the Fe1–Fe2 pairs at 2.51 Å, 1/3 of the Fe2–Fe3 pairs at 2.61 Å, 1/3 of the Fe1–Fe3 pairs at 2.64 Å, none of the Fe2–Fe4 pairs at 2.68 Å and 2/3 at 2.73 Å", "energy_meV_per_magnetic_atom": -47}, {"order": "spins opposed in 1/3 of the Fe1–Fe2 pairs at 2.51 Å, 1/3 of the Fe2–Fe3 pairs at 2.61 Å, none of the Fe1–Fe3 pairs at 2.64 Å, none of the Fe2–Fe4 pairs at 2.68 Å and 2/3 at 2.73 Å", "energy_meV_per_magnetic_atom": -35}, {"order": "parallel spins", "energy_meV_per_magnetic_atom": 0}, {"order": "spins opposed in all of the Fe1–Fe2 pairs at 2.51 Å, none of the Fe2–Fe3 pairs at 2.61 Å, all of the Fe1–Fe3 pairs at 2.64 Å, all of the Fe2–Fe4 pairs at 2.68 Å and all at 2.73 Å", "energy_meV_per_magnetic_atom": 18.1}]}, "structure": {"cell": {"a": 9.373, "c": 3.561}, "sites": [["Yb", "1a", 0, 0, 0], ["Yb", "1d", "1/3", "2/3", 0.5], ["Fe", "3j", 0.0936, 0.3798, 0], ["Fe", "3j", 0.3904, 0.2144, 0], ["Fe", "3k", 0.0514, 0.7611, 0.5], ["Fe", "3k", 0.5292, 0.1104, 0.5], ["P", "1e", "2/3", "1/3", 0], ["P", "3j", 0.0811, 0.6203, 0], ["P", "3k", 0.2446, 0.0422, 0.5]], "relaxed_in": "r²SCAN", "starting_structure": "a calculated one from the Materials Project"}, "ground_state": {"method": "r²SCAN", "program": "dft", "energy_above_hull_meV_per_atom": 24}, "notes_on_the_results": {"notes": ["By their coarse meshes of k-points, the list's energies can be several meV off.", "The magnetic order is undecided, since the lowest states are too close to rank with confidence. One of them has a net moment of 4.9 μB per formula unit, and the values are for another. Spins are parallel out to 2.66 Å, and opposed in 2/3 of the Fe3–Fe4 pairs at 2.78 Å and in 2/3 of the Fe2–Fe4 pairs at 2.80 Å.", "This is the lowest state found from 107 collinear starts. The list's distances and energies, per Fe, are from rougher runs with fewer k-points, on one structure close to the final one. With the two compared states relaxed and with the full k-points, this state lies 40 meV per Fe below parallel spins. The list leaves out further states, from −20 up.", "By our own fit to the orders' energies, the couplings compete. So a non-collinear order, which this search leaves out, is likely to be lower.", "In its magnetic order, a distortion strains the crystal by up to 0.5% and shifts atoms by up to 0.03 Å, which is averaged out in the structure that is given."]}}